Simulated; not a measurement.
{"series": "Ions by the loss of OMe from GaMeₙ(OMe), in the gas", "what_changes": "the number of Me ligands, n", "about": "These values are gathered from the members' own records, and the series may have further members that aren't given here. A pair of members is compared in the methods that have both. The methods disagree on it if two put it in opposite orders, each by more than any stated margin, and it's otherwise too close to tell if one is within that margin. Signs are counted likewise. A percentage is null where the mean size is within the margin. Agreement between methods doesn't show that they're right.", "quantities": [{"quantity": "the threshold at 0 K of dissociative attachment, with the electron on what is lost, in eV", "methods_and_checks": ["A threshold is the least energy that an electron has to bring for the parts at rest, with no barrier or resonance calculated, and a negative one means that the step gives out energy. Single points in PySCF, in a triple-zeta basis with diffuse functions (quadruple zeta for CCSD(T)), on ωB97X-D3(BJ) structures, with a shared spin–orbit shift and, unless the value is vertical, zero-point energy. A member may never have been made. Each ion has the lowest form that any start reached. Other isomers weren't searched for, and may lie lower. Thresholds of attachment aren't checked against measurements."], "members": [{"member": "e⁻ + Ga(OMe) → Ga + OCH3⁻", "ωB97M-V": 2.55, "PBE0-D3(BJ)": 2.52, "r²SCAN-D4": 2.56, "B2GP-PLYP-D3(BJ)": 2.65, "CCSD(T)": 2.6}, {"member": "e⁻ + GaMe(OMe) → GaMe + OCH3⁻", "ωB97M-V": 0.73, "PBE0-D3(BJ)": 0.86, "r²SCAN-D4": 0.97, "B2GP-PLYP-D3(BJ)": 0.88, "CCSD(T)": 0.8}, {"member": "e⁻ + GaMe2(OMe) → GaMe2 + OCH3⁻", "ωB97M-V": 2.56, "PBE0-D3(BJ)": 2.48, "r²SCAN-D4": 2.46, "B2GP-PLYP-D3(BJ)": 2.62, "CCSD(T)": 2.68}], "agreement": {"margin": 0.05, "all methods": {"on_each_member's_sign": {"agree": 3, "disagree": 0}, "on_each_pair's_order": {"agree": 2, "disagree": 1}}, "PBE0-D3(BJ) against ωB97M-V": {"on_each_member's_sign": {"agree": 3, "disagree": 0}, "on_each_pair's_order": {"agree": 2, "disagree": 0, "too_close_to_tell": 1}, "mean_difference": 0.00667, "mean_absolute_difference_as_percent_of_the_mean_size": 4.1, "mean_absolute_difference_in_changes_between_members_as_percent_of_their_mean_size": 11.5}, "r²SCAN-D4 against ωB97M-V": {"on_each_member's_sign": {"agree": 3, "disagree": 0}, "on_each_pair's_order": {"agree": 2, "disagree": 0, "too_close_to_tell": 1}, "mean_difference": 0.05, "mean_absolute_difference_as_percent_of_the_mean_size": 6.0, "mean_absolute_difference_in_changes_between_members_as_percent_of_their_mean_size": 18.6}, "B2GP-PLYP-D3(BJ) against ωB97M-V": {"on_each_member's_sign": {"agree": 3, "disagree": 0}, "on_each_pair's_order": {"agree": 2, "disagree": 0, "too_close_to_tell": 1}, "mean_difference": 0.103, "mean_absolute_difference_as_percent_of_the_mean_size": 5.3, "mean_absolute_difference_in_changes_between_members_as_percent_of_their_mean_size": 4.9}, "CCSD(T) against ωB97M-V": {"on_each_member's_sign": {"agree": 3, "disagree": 0}, "on_each_pair's_order": {"agree": 2, "disagree": 0, "too_close_to_tell": 1}, "mean_difference": 0.08, "mean_absolute_difference_as_percent_of_the_mean_size": 4.1, "mean_absolute_difference_in_changes_between_members_as_percent_of_their_mean_size": 3.8}}}, {"quantity": "the threshold at 0 K of dissociative ionisation, in eV", "methods_and_checks": ["A threshold is the least energy that an electron has to bring for the parts at rest, with no barrier or resonance calculated, and a negative one means that the step gives out energy. Single points in PySCF, in a triple-zeta basis with diffuse functions (quadruple zeta for CCSD(T)), on ωB97X-D3(BJ) structures, with a shared spin–orbit shift and, unless the value is vertical, zero-point energy. A member may never have been made. Each ion has the lowest form that any start reached. Other isomers weren't searched for, and may lie lower. The check that follows covers only the members that are marked as within it. On 16 measured thresholds of dissociative ionisation (of halomethanes, three hydrides and three carbonyls), ωB97M-V is off by a mean of 0.25 eV (2.1%), which passes the limit of 3% that was set beforehand, as do its trends."], "members": [{"member": "e⁻ + Ga(OMe) → Ga⁺ + OCH3 + 2 e⁻", "ωB97M-V": 9.93, "PBE0-D3(BJ)": 9.93, "r²SCAN-D4": 10.11, "B2GP-PLYP-D3(BJ)": 10.1, "CCSD(T)": 10.12}, {"member": "e⁻ + GaMe(OMe) → GaMe⁺ + OCH3 + 2 e⁻", "ωB97M-V": 10.01, "PBE0-D3(BJ)": 9.95, "r²SCAN-D4": 10.08, "B2GP-PLYP-D3(BJ)": 10.14, "CCSD(T)": 10.23}, {"member": "e⁻ + GaMe2(OMe) → GaMe2⁺ + OCH3 + 2 e⁻", "ωB97M-V": 9.91, "PBE0-D3(BJ)": 9.77, "r²SCAN-D4": 9.86, "B2GP-PLYP-D3(BJ)": 10.0, "CCSD(T)": 10.17}], "agreement": {"margin": 0.05, "all methods": {"on_each_member's_sign": {"agree": 3, "disagree": 0}, "on_each_pair's_order": {"agree": 1, "disagree": 0, "too_close_to_tell": 2}}, "PBE0-D3(BJ) against ωB97M-V": {"on_each_member's_sign": {"agree": 3, "disagree": 0}, "on_each_pair's_order": {"agree": 1, "disagree": 0, "too_close_to_tell": 2}, "mean_difference": -0.0667, "mean_absolute_difference_as_percent_of_the_mean_size": 0.7, "mean_absolute_difference_in_changes_between_members_as_percent_of_their_mean_size": 140.0}, "r²SCAN-D4 against ωB97M-V": {"on_each_member's_sign": {"agree": 3, "disagree": 0}, "on_each_pair's_order": {"agree": 1, "disagree": 0, "too_close_to_tell": 2}, "mean_difference": 0.0667, "mean_absolute_difference_as_percent_of_the_mean_size": 1.0, "mean_absolute_difference_in_changes_between_members_as_percent_of_their_mean_size": 230.0}, "B2GP-PLYP-D3(BJ) against ωB97M-V": {"on_each_member's_sign": {"agree": 3, "disagree": 0}, "on_each_pair's_order": {"agree": 1, "disagree": 0, "too_close_to_tell": 2}, "mean_difference": 0.13, "mean_absolute_difference_as_percent_of_the_mean_size": 1.3, "mean_absolute_difference_in_changes_between_members_as_percent_of_their_mean_size": 80.0}, "CCSD(T) against ωB97M-V": {"on_each_member's_sign": {"agree": 3, "disagree": 0}, "on_each_pair's_order": {"agree": 2, "disagree": 0, "too_close_to_tell": 1}, "mean_difference": 0.223, "mean_absolute_difference_as_percent_of_the_mean_size": 2.2, "mean_absolute_difference_in_changes_between_members_as_percent_of_their_mean_size": 70.0}}}, {"quantity": "the threshold at 0 K of dissociative attachment, with the electron on what remains, in eV", "methods_and_checks": ["A threshold is the least energy that an electron has to bring for the parts at rest, with no barrier or resonance calculated, and a negative one means that the step gives out energy. Single points in PySCF, in a triple-zeta basis with diffuse functions (quadruple zeta for CCSD(T)), on ωB97X-D3(BJ) structures, with a shared spin–orbit shift and, unless the value is vertical, zero-point energy. A member may never have been made. Each ion has the lowest form that any start reached. Other isomers weren't searched for, and may lie lower. Thresholds of attachment aren't checked against measurements."], "members": [{"member": "e⁻ + Ga(OMe) → Ga⁻ + OCH3", "note": "One determinant may give only part of the spin–orbit lowering of the free Ga⁻, so thresholds that produce it may be too high.", "ωB97M-V": 3.84, "PBE0-D3(BJ)": 3.56, "r²SCAN-D4": 3.53, "B2GP-PLYP-D3(BJ)": 3.98, "CCSD(T)": 3.89}, {"member": "e⁻ + GaMe2(OMe) → GaMe2⁻ + OCH3", "ωB97M-V": 3.04, "PBE0-D3(BJ)": 2.97, "r²SCAN-D4": 2.97, "B2GP-PLYP-D3(BJ)": 3.19, "CCSD(T)": 3.17}], "agreement": {"margin": 0.05, "all methods": {"on_each_member's_sign": {"agree": 2, "disagree": 0}, "on_each_pair's_order": {"agree": 1, "disagree": 0}}, "PBE0-D3(BJ) against ωB97M-V": {"on_each_member's_sign": {"agree": 2, "disagree": 0}, "on_each_pair's_order": {"agree": 1, "disagree": 0}, "mean_difference": -0.175, "mean_absolute_difference_as_percent_of_the_mean_size": 5.1, "mean_absolute_difference_in_changes_between_members_as_percent_of_their_mean_size": 26.2}, "r²SCAN-D4 against ωB97M-V": {"on_each_member's_sign": {"agree": 2, "disagree": 0}, "on_each_pair's_order": {"agree": 1, "disagree": 0}, "mean_difference": -0.19, "mean_absolute_difference_as_percent_of_the_mean_size": 5.5, "mean_absolute_difference_in_changes_between_members_as_percent_of_their_mean_size": 30.0}, "B2GP-PLYP-D3(BJ) against ωB97M-V": {"on_each_member's_sign": {"agree": 2, "disagree": 0}, "on_each_pair's_order": {"agree": 1, "disagree": 0}, "mean_difference": 0.145, "mean_absolute_difference_as_percent_of_the_mean_size": 4.2, "mean_absolute_difference_in_changes_between_members_as_percent_of_their_mean_size": 1.2}, "CCSD(T) against ωB97M-V": {"on_each_member's_sign": {"agree": 2, "disagree": 0}, "on_each_pair's_order": {"agree": 1, "disagree": 0}, "mean_difference": 0.09, "mean_absolute_difference_as_percent_of_the_mean_size": 2.6, "mean_absolute_difference_in_changes_between_members_as_percent_of_their_mean_size": 10.0}}}]}